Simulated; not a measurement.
{"formula": "Ce2NiIr", "space_group": "P2_1/m", "property": "electric field gradients and quadrupole couplings", "method": {"name": "r²SCAN", "program": "our DFT code", "known_error": "These runs use our DFT code's usual PAW data, as the ground state did."}, "notes": ["The gradients are for atoms at rest. Vzz is the tensor's principal value of largest size. A coupling is the size of eQVzz/h, for the isotope's tabulated quadrupole moment Q (Stone, IAEA, INDC(NDS)-0833, 2021). A site's number counts its element's sites in the structure's order.", "Spin–orbit coupling is left out, which can move the gradients at and beside Ce and Ir. In our tests it moved some heavy elements' by next to nothing, and Bi's in Bi₂Se₃ by over half.", "The gradients are those of the magnetic state, whose order, uneven filling of the orbitals or slight distortion can give a site a gradient or an asymmetry that the structure's symmetry forbids. Where it makes a site's atoms differ, the largest is given. An NQR line leaves out the hyperfine field of that order, which would split it.", "The remaining notes are on the crystal's structure and ground state.", "r²SCAN leaves the 4f electron of trivalent Ce at the Fermi level, which can make an insulator a metal. A partly filled 4f shell has several states in r²SCAN, and a calculation can end in one that is up to 0.1 eV per atom above the lowest."], "caution": "Some of these results are doubtful; see the notes after them.", "structure": {"cell": {"a": 5.879, "b": 4.094, "c": 7.411, "beta": 108.26}, "sites": [["Ce", "2e", 0.2295, 0.25, 0.4319], ["Ce", "2e", 0.2298, 0.25, 0.9355], ["Ni", "2e", 0.6752, 0.25, 0.7962], ["Ir", "2e", 0.6819, 0.25, 0.2921]], "relaxed_in": "r²SCAN", "starting_structure": "a calculated one from the Alexandria database"}, "values": {"sites": {"Ce1": {"Vzz_1e21_V_per_m2": null}, "Ce2": {"Vzz_1e21_V_per_m2": null}, "Ni": {"Vzz_1e21_V_per_m2": -5.03, "asymmetry": 0.84, "isotope": "61Ni", "quadrupole_coupling_size_MHz": 19.7, "highest_NQR_line_MHz": 10.9}, "Ir": {"Vzz_1e21_V_per_m2": -26.8, "asymmetry": 0.82, "Vzz_axis": "towards a neighbouring Ce", "isotope": "191Ir", "quadrupole_coupling_size_MHz": 530, "highest_NQR_line_MHz": 293}}}, "ground_state": {"method": "r²SCAN", "program": "our DFT code", "energy_above_hull_meV_per_atom": 46, "magnetic_order": "ferromagnetic", "kind_of_order_is_decided_in_this_method": false}, "notes_on_the_results": {"notes": ["In 10²¹ V/m², Vzz comes out as +3.04 (asymmetry 0.83) at Ce1 and +3.56 (asymmetry 0.85) at Ce2. That isn't given as a value, since the f shell may be partly filled, and this calculation can't be relied on for which of its orbitals are filled.", "By Löwdin's projections in our DFT code, Ir's d orbitals hold 7.97 electrons, and dxy + dx²−y² − (dxz + dyz)/2 − dz² is −0.02, with z along the axis of Vzz. These counts move charge from anions to cations, so they compare only between sites with like neighbours, and to about 0.03 electron. A positive imbalance makes Vzz more positive, but uneven p orbitals, which aren't counted, often outweigh it.", "The gradient at Ir is less sure than the known error says.", "The gradient at Ni is less sure than the known error says. In our repeats of gradients over 0.3 × 10²¹ V/m² that passed our other checks, our DFT code's and VASP's sizes differed by over a quarter at 17 of 48 sites of Ni, against 4% of the sites of most other elements.", "At Ni, a coarser mesh of k-points may change the gradient by up to a quarter, or by 0.04 × 10²¹ V/m² where it is small.", "Where the asymmetry is near 1, Vzz's sign and axis say little.", "The remaining notes are on the crystal's structure and ground state.", "The magnetic order is undecided, since the lowest states are too close to rank with confidence. DFT often gives a metal weak moments that the real one lacks, so this one's may not be real."]}, "run_times": {"this_property": ["Our DFT code, r²SCAN single point with electric field gradients (8 atoms, 2,376 k-points, spin-polarised): 8.0 min on 16 vCPUs (Intel Xeon).", "Our DFT code, r²SCAN single point with electric field gradients on a coarser k-mesh as a check (8 atoms, 1,056 k-points, spin-polarised): 2.8 min on 16 vCPUs (Intel Xeon).", "Our DFT code, r²SCAN single point (8 atoms, 588 k-points, spin-polarised): 7.5 min on 16 vCPUs (Intel Xeon).", "Together these used 4.9 vCPU-hours."]}}